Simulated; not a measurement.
{"formula": "BiGa2RuO8", "space_group": "Cmmm", "property": "electric field gradients and quadrupole couplings", "method": {"name": "r²SCAN", "program": "dft", "known_error": "In our tests on 74 crystals, none a known magnet or with a U, 83 quadrupole couplings lay typically 10% from the measured ones, but small ones can be far off, and in four salts with nearly degenerate d orbitals Fe's Mössbauer splittings were mostly 1.6 to 3 times too large."}, "notes": ["The gradients are for atoms at rest. Vzz is the tensor's principal value of largest size. A coupling is the size of eQVzz/h, for the isotope's tabulated quadrupole moment Q (Stone, IAEA, INDC(NDS)-0833, 2021, and for Bi arXiv:2503.19488). A site's number counts its element's sites in the structure's order. The gradients are calculated with harder PAW data than usual, which can change the gradients at elements other than Bi by about a tenth.", "Spin–orbit coupling is left out, which can move the gradients at and beside Bi. In our tests it moved some heavy elements' by next to nothing, and Bi's in Bi₂Se₃ by over half.", "The gradients are those of the magnetic state, whose order, uneven filling of the orbitals or slight distortion can give a site a gradient or an asymmetry that the structure's symmetry forbids. Where it makes a site's atoms differ, the largest is given. An NQR line leaves out the hyperfine field of that order, which would split it.", "The remaining notes are on the crystal's structure and ground state.", "The magnetic orders were compared without spin–orbit coupling, which is strong on Ru, and can change which is lowest.", "r²SCAN can choose the wrong magnetic order, or give one to a crystal that really has none."], "caution": "The crystal's structure or ground state is in some doubt; see the notes after the results.", "structure": {"cell": {"a": 6.454, "b": 6.513, "c": 6.286}, "sites": [["Bi", "2a", 0, 0, 0], ["Ga", "4l", 0, 0.5, 0.2533], ["Ru", "2d", 0, 0, 0.5], ["O", "4g", 0.3192, 0, 0], ["O", "4h", 0.2939, 0, 0.5], ["O", "8n", 0, 0.2005, 0.2694]], "relaxed_in": "r²SCAN", "starting_structure": "a calculated one from the Alexandria database"}, "values": {"sites": {"Bi": {"Vzz_1e21_V_per_m2": 32.7, "asymmetry": 0.69, "Vzz_axis": "along b", "isotope": "209Bi", "quadrupole_coupling_size_MHz": 334, "highest_NQR_line_MHz": 53.4}, "Ga": {"Vzz_1e21_V_per_m2": 3.57, "asymmetry": 0.19, "isotope": "69Ga", "quadrupole_coupling_size_MHz": 14.8, "highest_NQR_line_MHz": 7.43}, "Ru": {"Vzz_1e21_V_per_m2": -19.2, "asymmetry": 0.63, "isotope": "101Ru", "quadrupole_coupling_size_MHz": 214, "highest_NQR_line_MHz": 60.1}, "O1": {"Vzz_1e21_V_per_m2": -10.4, "asymmetry": 0.67, "isotope": "17O", "quadrupole_coupling_size_MHz": 6.41, "highest_NQR_line_MHz": 1.79}, "O2": {"Vzz_1e21_V_per_m2": 3.81, "asymmetry": 0.01, "isotope": "17O", "quadrupole_coupling_size_MHz": 2.36, "highest_NQR_line_MHz": 0.707}, "O3": {"Vzz_1e21_V_per_m2": -9.3, "asymmetry": 0.17, "isotope": "17O", "quadrupole_coupling_size_MHz": 5.76, "highest_NQR_line_MHz": 1.72}}}, "ground_state": {"method": "r²SCAN", "program": "dft", "energy_above_hull_meV_per_atom": 61, "magnetic_order": "antiferromagnetic"}, "notes_on_the_results": {"notes": ["By Löwdin's projections, Bi's p orbital along the axis of Vzz holds 0.51 electrons, and the two across it 0.55 each on average. These counts move charge from anions to cations, so they compare only between sites with like neighbours, and to about 0.03 electron. In our tests an imbalance of under 0.2 electron followed the gradient poorly.", "The remaining notes are on the crystal's structure and ground state.", "Without a U, the gap in r²SCAN of a compound with moments on an open d shell can be several times too narrow."]}, "run_times": {"this_property": ["r²SCAN single point with electric field gradients (24 atoms, 128 k-points, spin-polarised, 800 eV cutoff): 62 s on 16 vCPUs (AMD EPYC).", "r²SCAN single point (24 atoms, 128 k-points, spin-polarised): 24 s on 16 vCPUs (AMD EPYC).", "Together these used 23 vCPU-minutes."]}}